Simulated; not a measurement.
{"formula": "Ti2ZnN", "space_group": "P6_3/mmc", "property": "vacancy", "of": {"defect": "N vacancy", "charge": 0}, "method": {"name": "r²SCAN supercell, relaxed in a fixed cell", "program": "dft", "known_error": "In 25 pure metals the vacancy's energy was 0.3 eV from the measured one on average and up to 1.1 eV off; no alloy or metallic compound was checked, and of magnetic compounds only two oxides, whose O vacancies were 0.3 and 0.9 eV too high."}, "notes": ["It is in a supercell of 96 atoms that repeats every 10.4 Å.", "In the compound the chemical potential of N is at most its element's, and wherever it is lower, the vacancy costs less by as much."], "structure": {"cell": {"a": 3.005, "c": 13.303}, "sites": [["Ti", "4f", "1/3", "2/3", 0.5845], ["Zn", "2c", "1/3", "2/3", 0.25], ["N", "2a", 0, 0, 0]], "relaxed_in": "r²SCAN", "starting_structure": "a calculated one from the Open Quantum Materials Database"}, "values": {"formation_energy_with_its_atom_put_in_its_element_eV": 5.03, "the_same_with_no_atom_moved_eV": 5.13, "element_as": "N₂ molecules", "change_of_net_moment_muB": 0.0}, "ground_state": {"method": "r²SCAN", "program": "dft", "energy_above_hull_meV_per_atom": 39, "magnetic_order": "none"}, "notes_on_the_results": {"notes": ["Relaxing moves the nearest atoms: 6 Ti by 0.04 Å outwards on average.", "A learned potential (PET-OMat) gave DFT its first guess, and found no other low minimum by pushing the atoms around this vacancy.", "The remaining notes are on the crystal's structure and ground state.", "The crystal lies 39 meV per atom above another structure of this formula, one from the Materials Project in space group Cmcm."]}, "run_times": {"this_property": ["The learned potential PET-OMat, relaxations of a supercell with a vacancy (95 atoms, 1 defect position): 56 s on 16 vCPUs (AMD EPYC).", "r²SCAN relaxation in a fixed cell, 2 runs (18 k-points, 4 steps): 36 s (96 atoms) and 37 s (95 atoms) on 16 vCPUs (AMD EPYC).", "r²SCAN single point, 4 runs (95 atoms): from 32 s (18 k-points) to 2.1 min (180 k-points) on 16 vCPUs (AMD EPYC), summing to 5.7 min.", "r²SCAN single point, 2 runs (8 atoms): 8 s (216 k-points) and 17 s (2,160 k-points) on 4 vCPUs (AMD EPYC).", "Together these used 2.1 vCPU-hours.", "Its runs, timed or not, include those on the perfect crystal, but not any shared ones behind its element's energy."]}}